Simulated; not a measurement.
{"formula": "Mg2ZrN2", "space_group": "P-3m1", "property": "optical response and colour of a metal", "method": {"name": "r²SCAN+rVV10", "program": "dft", "known_error": "In our tests on 21 metals, its reflectance near 633 nm missed the measured one by 4 percentage points in the median, but by 19 to 28 in copper, TiN and AuAl₂, and in an earlier test by 38 in VN."}, "notes": ["The spectrum is that of independent particles, without local fields or spin–orbit coupling. The free electrons' damping isn't calculated, but taken as 0.1 eV. The transitions between bands are smeared by 0.1 eV, and their lifetimes, which would smooth peaks and dips, are left out.", "A reflectance is a flat surface's at normal incidence, and the colour is that of its mirror reflection in daylight. They and ε are means over polarisations. The film is free-standing and has that mean ε, and the sunlight is AM1.5G. The sphere is far smaller than the wavelength, and a value for a range is a mean over photon energy. The dip is the lowest clear local minimum from 390 to 750 nm, and its place is only rough.", "Local fields would change ε most for light polarised perpendicular to its layers.", "The lowest plasmon is taken as the first energy at which ε₁ rises through zero with an ε₂ under 2, or under 5 if that zero is sharp. The strongest peak of energy loss can lie far higher. Over 8 eV ε₁ often grazes zero, so the plasmon can be many eV wide, and another zero could have counted. Its energy hasn't been tested against measurement."], "structure": {"cell": {"a": 3.19, "c": 7.717}, "sites": [["Mg", "2d", "1/3", "2/3", 0.3278], ["Zr", "1a", 0, 0, 0], ["N", "2d", "1/3", "2/3", 0.8348]], "relaxed_in": "r²SCAN+rVV10", "starting_structure": "a calculated one from the Alexandria database"}, "values": {"unscreened_plasma_energy_of_free_electrons_eV": 4.03, "least_unscreened_plasma_energy_over_polarisations_eV": 1.98, "polarisation_of_plasmon_and_onset": "across c", "lowest_plasmon_eV": 12.43, "interband_onset_eV": null, "reflectance_percent": {"450 nm": 16, "550 nm": 40, "633 nm": 52, "650 nm": 53}, "permittivity_at_633_nm": {"ε1": -0.77, "ε2": 4.4}, "dip_in_reflectance": {"wavelength_nm": 450, "reflectance_percent": 16}, "interband_ε2": {"0.5 eV": 22, "0.75 eV": 14, "1 eV": 13, "1.25 eV": 11, "1.5 eV": 7.8, "2 eV": 4.1, "3 eV": 3.5, "5 eV": 4.8}, "plasmonic_quality_−ε1/ε2_at_633_nm": 0.17, "colour_CIELAB": {"L*": 69, "a*": 7, "b*": 35, "C*": 35}, "sunlight_absorbed_by_an_opaque_piece_percent": 52, "daylight_through_a_10_nm_film_percent": 68, "width_of_hyperbolic_range_eV": 0.92, "absorption_of_a_small_sphere_in_water_um2_per_um3": {"400 to 700 nm": 27, "700 to 1350 nm": 7.7}, "mean_interband_ε2_from_800_to_2500_nm": 13}, "ground_state": {"method": "r²SCAN+rVV10", "program": "dft", "energy_above_hull_meV_per_atom": 97, "magnetic_order": "none"}, "notes_on_the_results": {"notes": ["The free electrons' plasma energy is 4.03 eV (4.7 across c and 2.0 along c). The plasmon is given for light polarised across c, where the crystal conducts best. That polarisation's ε₁ first rises through zero at 2.47 eV, but with an ε₂ of 2.0 that is too damped to count as a plasmon. With such a loss a zero counts only if its width is under a fifth of its energy, and this one's width is 0.53 eV. The lowest zero that is sharp, or has little loss, is the plasmon at 12.43 eV.", "Up to 8 eV, the mean ε₂ of the transitions between bands has local peaks of 10 at 3.8 eV and 6.3 at 5.6 eV. For light polarised across c, the ε₂ of the transitions between bands is already over 1 at 0.3 eV, the lowest energy that is looked at, so no onset is given. A clear window, in which it stays under 1 just above the plasmon, is looked for only where the plasmon lies under 5 eV.", "At 633 nm, by axis, ε is −5.1 + 3.9i across c and 7.8 + 5.4i along c. Depending on the polarisation, it reflects 64% across c and 28% along c, a contrast of 36 points.", "Between 0.5 and 5 eV, a small sphere of it in water absorbs with its most prominent peak at 2.16 eV, where its cross-section for each volume is 55 μm² per μm³ and ε is −2.8 + 2.8i for the polarisation that absorbs most. The sphere's plasmon needs ε₁ near −3.5 and a small ε₂.", "From 1.24 eV to 2.16 eV the crystal is hyperbolic: ε₁ is negative for one polarisation and positive for another, and in both larger in size than ε₂. The loss matters least at 1.84 eV, where ε is −6.5 + 4.9i across c and 7.6 + 5.3i along c. Its lower end is set by the negative ε₁, and just beyond it ε is −15 + 16i across c. Its upper end is set by the negative ε₁, and just beyond it ε is −2.7 + 2.8i across c."]}, "run_times": {"this_property": ["r²SCAN+rVV10 single point with independent-particle optics (5 atoms, 1,125 k-points, 27 empty bands): 11 min on 4 vCPUs (AMD EPYC)."]}}